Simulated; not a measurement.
{"formula": "Tl3OsBr2Cl6", "space_group": "C2/m", "property": "Bader charges", "method": {"name": "r²SCAN+rVV10, with Bader's analysis of the density", "program": "our DFT code", "known_error": "In our tests on over 100 crystals, our DFT code's and VASP's mean charges of an element differed by 0.01 e in the median, and by about 0.3 e at most, in perchlorates, where our DFT code's match a calculation with all the electrons."}, "notes": ["A Bader charge is not an oxidation state: in a salt it's usually smaller, and in an alloy it also counts how the atoms share the space.", "Our own script averages the atoms' charges, and gives any maximum of the density on a bond between two like atoms of a non-metal or metalloid to those atoms.", "The values leave out spin–orbit coupling.", "The remaining notes are on the crystal's structure and ground state.", "The ground state's two gaps alone don't show whether spin–orbit coupling has inverted the bands.", "Without a U, the gap in r²SCAN+rVV10 of a compound with moments on an open d shell can be several times too narrow.", "With spin–orbit coupling a gap in r²SCAN+rVV10 is usually too narrow, unless the bands are inverted, so it needn't be nearer the real one than the gap without.", "The magnetic orders were compared without spin–orbit coupling, which is strong on Os, and can change which is lowest.", "r²SCAN+rVV10 can choose the wrong magnetic order, or give one to a crystal that really has none."], "structure": {"cell": {"a": 15.78, "b": 8.237, "c": 5.496, "beta": 92.98}, "sites": [["Tl", "2a", 0, 0, 0], ["Tl", "4f", 0.25, 0.25, 0.5], ["Os", "2d", 0, 0.5, 0.5], ["Br", "4i", 0.1999, 0, 0.06], ["Cl", "4i", 0.3866, 0, 0.7479], ["Cl", "8j", 0.0691, 0.3007, 0.7298]], "relaxed_in": "r²SCAN+rVV10", "starting_structure": "a calculated one from the Alexandria database"}, "values": {"mean_charges_e": {"Tl": 0.76, "Os": 1.65, "Br": -0.63, "Cl": -0.44}, "mean_basin_volumes_Å3": {"Tl": 31.7, "Os": 13.1, "Br": 40.0, "Cl": 27.1}}, "ground_state": {"method": "r²SCAN+rVV10", "program": "our DFT code", "energy_above_hull_meV_per_atom": 92, "magnetic_order": "antiferromagnetic"}, "run_times": {"this_property": ["Our DFT code, r²SCAN+rVV10 single point with Bader charges (24 atoms, 60 k-points, spin-polarised): 81 s on 16 vCPUs (Intel Xeon)."]}}